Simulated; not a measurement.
{"formula": "Ba2MgTeO6", "space_group": "Fm-3m", "property": "electronic permittivity and Born charges", "method": {"name": "HSE06 perturbation theory, with the ions held, on the structure from r²SCAN", "program": "dft", "known_error": "In our tests of HSE06 on 19 crystals without moments, the electronic permittivity was typically 2% from the measured one, and at worst 35% too low."}, "notes": ["The indices and the reflectance, at normal incidence, hold well below the gap and above the vibrations, and the polarisability is by Clausius and Mossotti's relation.", "Tensors have x along a and y in the plane of a and b, and a Born tensor is that of the atom at its site's listed position, with a row for each direction of the field.", "The structure's stability wasn't tested in HSE06.", "The values leave out spin–orbit coupling.", "The remaining notes are on the crystal's structure and ground state.", "The gap in r²SCAN is typically 20 to 30% too narrow, by our tests."], "values": {"electronic_permittivity": 3.61, "refractive_index": 1.9, "principal_refractive_indices": [1.9, 1.9, 1.9], "birefringence": 0.0, "reflectance_below_the_gap": 0.096, "electronic_polarisability_Å3_per_formula_unit": 15.0, "electronic_permittivity_tensor": [[3.61, 0, 0], [0, 3.61, 0], [0, 0, 3.61]], "born_charges_e": [{"site": "Ba", "mean": 2.75}, {"site": "Mg", "mean": 2.63}, {"site": "Te", "mean": 4.67}, {"site": "O", "mean": -2.13, "tensor": [[-2.68, 0, 0], [0, -1.86, 0], [0, 0, -1.86]]}]}, "structure": {"cell": {"a": 8.138}, "sites": [["Ba", "8c", 0.25, 0.25, 0.25], ["Mg", "4a", 0, 0, 0], ["Te", "4b", 0.5, 0.5, 0.5], ["O", "24e", 0.2617, 0, 0]], "relaxed_in": "r²SCAN", "starting_structure": "a calculated one from the Materials Cloud three-dimensional crystals database, as copied in the data set Massive Atomic Diversity"}, "ground_state": {"method": "r²SCAN", "program": "dft", "energy_above_hull_meV_per_atom": 0, "magnetic_order": "none"}, "run_times": {"this_property": ["HSE06 single point (10 atoms, 3×3×3 k-mesh): 8 s on 16 vCPUs (AMD EPYC).", "HSE06 DFPT permittivity and Born charges with their ground state (10 atoms, 3×3×3 k-mesh): 26 s on 16 vCPUs (AMD EPYC).", "Together these used 9.1 vCPU-minutes."]}}